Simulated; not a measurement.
{"formula": "K4Ba2SnP4", "space_group": "Cc", "property": "Mössbauer parameters", "of": {"nucleus": "119Sn"}, "method": {"name": "r²SCAN+rVV10", "program": "dft", "known_error": "In our tests its isomer shifts missed 27 measured ones by 0.12 mm/s on average, and its splittings were typically a quarter off, and too large for tin(II)."}, "notes": ["The parameters are for atoms at rest. Velocities are for the γ ray of 23.87 keV. The splitting has the sign of eQVzz, for the excited level's tabulated quadrupole moment Q of −132 mb (Stone, IAEA, INDC(NDS)-0833, 2021).", "The isomer shift is against CaSnO₃ or SnO₂, from the density at the nucleus by a straight line that is fitted to the measured shifts of 27 sites. How well it ranks similar crystals hasn't been tested.", "Spin–orbit coupling is left out, which can move the gradients at and beside Sn. In our tests it moved some heavy elements' by next to nothing, and Bi's in Bi₂Se₃ by over half."], "caution": "The crystal's structure or ground state is in some doubt; see the notes after the results.", "structure": {"cell": {"a": 10.289, "b": 17.742, "c": 7.79, "beta": 91.97}, "sites": [["K", "4a", 0, 0.0713, 0], ["K", "4a", 0.0809, 0.2362, 0.7033], ["K", "4a", 0.0893, 0.4275, 0.5467], ["K", "4a", 0.2971, 0.3547, 0.0216], ["Ba", "4a", 0.2877, 0.0269, 0.6988], ["Ba", "4a", 0.4996, 0.2371, 0.7072], ["Sn", "4a", 0.2962, 0.1666, 0.3184], ["P", "4a", 0.0886, 0.097, 0.4061], ["P", "4a", 0.2891, 0.3017, 0.421], ["P", "4a", 0.298, 0.16, 0.9888], ["P", "4a", 0.4953, 0.0958, 0.4403]], "relaxed_in": "r²SCAN+rVV10", "starting_structure": "a calculated one from the Materials Project"}, "values": {"sites": {"Sn": {"isomer_shift_mm_per_s": 1.51, "quadrupole_splitting_mm_per_s": 0.31, "Vzz_1e21_V_per_m2": -3.45, "asymmetry": 0.76, "Vzz_axis": "at 13° to its shortest bond (to P)"}}}, "ground_state": {"method": "r²SCAN+rVV10", "program": "dft", "energy_above_hull_meV_per_atom": 0, "magnetic_order": "none"}, "notes_on_the_results": {"notes": ["By Löwdin's projections, Sn's valence shell holds 1.19 s and 2.34 p electrons, of which the p orbital along the axis of Vzz holds 0.79 electrons, and the two across it 0.78 each on average. These counts move charge from anions to cations, so they compare only between sites with like neighbours, and to about 0.03 electron. In our tests an imbalance of under 0.2 electron followed the gradient poorly. In a few test crystals an s electron was worth about +3.6 mm/s of shift, and a p electron −0.4.", "The remaining notes are on the crystal's structure and ground state.", "At its size, the gap in r²SCAN+rVV10 is typically 20 to 40% too narrow, by our tests, and can be under half the real one."]}, "run_times": {"this_property": ["r²SCAN+rVV10 single point with electric field gradients (22 atoms, 64 k-points): 36 s on 16 vCPUs (Intel Xeon).", "r²SCAN+rVV10 single point (22 atoms, 64 k-points): 63 s on 16 vCPUs (Intel Xeon).", "Together these used 26 vCPU-minutes."]}}